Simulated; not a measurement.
{"formula": "RbAgTe", "space_group": "P6_3/mmc", "property": "orbital make-up of the electronic states", "method": {"name": "r²SCAN+rVV10, with Löwdin's projections of the states", "program": "our DFT code", "known_error": "In our tests on 61 crystals, our DFT code and VASP agreed within 0.05 eV on a centre and 1 point on a share nine times in ten, but another choice of orbitals often changes a share by 10 to 60% of itself, and typically moves a centre by 0.1 eV, or by 0.3 for an early metal's d and 0.7 for a metal's p."}, "notes": ["Our DFT code projects the states on free atoms' orbitals, made orthogonal by Löwdin's method, and our own script averages over energy, so counts and shares are approximate.", "A shell's centre is the mean energy of the middle 80% of its filled states, over all its element's atoms, and its marks are the means around their 10% and 90% points. Its count includes its share of the bonds, so a formally empty shell has one too.", "Energies are from the valence-band top, and states are counted down to −12 eV, or −17 for Rb 4p, Te 5s and Te 5p. A shell may have gaps between its marks, so its centre is a mean and needn't be a level. Weight in a distant band can pull a mark far out, and the centre too.", "The shares of the highest filled and the lowest empty state are means over any states that are degenerate with them. Those within 0.3 eV can differ, since a flatter band nearby can outweigh that state.", "These states are calculated without spin–orbit coupling, which would split Rb 4p and Te 5p.", "The remaining notes are on the crystal's structure and ground state.", "r²SCAN+rVV10 puts Cu's and Ag's filled d levels too high, so such a compound's gap is typically 0.6 to 1.1 eV too narrow, and can close.", "With spin–orbit coupling a gap in r²SCAN+rVV10 is usually too narrow, so it needn't be nearer the real one than the gap without."], "caution": "Some of these results are doubtful; see the notes after them.", "values": {"filled_shells": {"Rb 4p": {"electrons_per_atom": 6.0, "centre_eV": -11.55, "lower_mark_eV": -11.8, "upper_mark_eV": -11.2}, "Ag 4d": {"electrons_per_atom": 9.9, "centre_eV": -4.27, "lower_mark_eV": -4.9, "upper_mark_eV": -3.1}, "Te 5s": {"electrons_per_atom": 1.8, "centre_eV": -10.85, "lower_mark_eV": -11.8, "upper_mark_eV": -9.0}, "Te 5p": {"electrons_per_atom": 5.0, "centre_eV": -2.2, "lower_mark_eV": -4.8, "upper_mark_eV": -1.0}}, "shares_within_0.3_eV_of_the_valence_band_top_percent": {"Te 5p": 75, "Ag 4d": 20, "the rest": 5}, "shares_within_0.3_eV_of_the_conduction_band_bottom_percent": {"Te 5s": 28, "Te 5p": 8, "Ag 4d": 2, "the rest": 61}, "shares_of_the_highest_filled_state_percent": {"Te 5p": 76, "Ag 4d": 20, "the rest": 3}, "shares_of_the_lowest_empty_state_percent": {"Te 5s": 32, "Ag 4d": 2, "the rest": 66}}, "structure": {"cell": {"a": 4.796, "c": 10.058}, "sites": [["Rb", "2a", 0, 0, 0], ["Ag", "2c", "1/3", "2/3", 0.25], ["Te", "2d", "1/3", "2/3", 0.75]], "relaxed_in": "r²SCAN+rVV10", "starting_structure": "a calculated one from the Open Quantum Materials Database"}, "ground_state": {"method": "r²SCAN+rVV10", "program": "our DFT code", "energy_above_hull_meV_per_atom": 0, "magnetic_order": "none"}, "notes_on_the_results": {"notes": ["The highest energy at which Rb 4p holds most of the states is −11.46 eV, and the next band begins 0.20 eV above that.", "The rest of the states lies in shells that aren't named, such as most elements' outer s, or in no orbital, as between the atoms. At the conduction-band bottom it is so large that the named shells are a poor description. Most metals' empty p shells aren't projected on, so their neighbours' counts and shares take in part of that weight."]}, "run_times": {"this_property": ["Our DFT code, r²SCAN+rVV10 single point with density of states (6 atoms, 147 k-points, 1,176-point k-mesh for the density of states): 14 s on 16 vCPUs (Intel Xeon)."]}}